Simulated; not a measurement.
{"formula": "KMoO2F3", "space_group": "Imma", "property": "orbital make-up of the electronic states", "method": {"name": "r²SCAN, with Löwdin's projections of the states", "program": "our DFT code", "known_error": "In our tests on 61 crystals, our DFT code and VASP agreed within 0.05 eV on a centre and 1 point on a share nine times in ten, but another choice of orbitals often changes a share by 10 to 60% of itself, and typically moves a centre by 0.1 eV, or by 0.3 for an early metal's d and 0.7 for a metal's p."}, "notes": ["Our DFT code projects the states on free atoms' orbitals, made orthogonal by Löwdin's method, and our own script averages over energy, so counts and shares are approximate.", "A shell's centre is the mean energy of the middle 80% of its filled states, over all its element's atoms, and its marks are the means around their 10% and 90% points. Its count includes its share of the bonds, so a formally empty shell has one too.", "What a shell has below the lowest energy that is counted, as in the 2s bands of N, O and F, is left out, so its count can be short.", "Energies are from the valence-band top, and states are counted down to −12 eV, or −17 for K 3p. A shell may have gaps between its marks, so its centre is a mean and needn't be a level. Weight in a distant band can pull a mark far out, and the centre too.", "The shares of the highest filled and the lowest empty state are means over any states that are degenerate with them. Those within 0.3 eV can differ, since a flatter band nearby can outweigh that state.", "The rest of the states lies in shells that aren't named, such as most elements' outer s, or in no orbital, as between the atoms. Most metals' empty p shells aren't projected on, so their neighbours' counts and shares take in part of that weight.", "The remaining notes are on the crystal's structure and ground state.", "In a wide-gap oxide of Ti, V, Nb, Ta, Mo or W, the gap in r²SCAN is typically 0 to 15% below the measured edge of absorption, by our tests."], "values": {"filled_shells": {"K 3p": {"electrons_per_atom": 6.0, "centre_eV": -10.86, "lower_mark_eV": -10.9, "upper_mark_eV": -10.8}, "Mo 4d": {"electrons_per_atom": 3.2, "centre_eV": -3.93, "lower_mark_eV": -5.2, "upper_mark_eV": -1.8}, "O 2p": {"electrons_per_atom": 4.6, "centre_eV": -1.77, "lower_mark_eV": -4.0, "upper_mark_eV": -0.3}, "F 2p": {"electrons_per_atom": 5.6, "centre_eV": -3.0, "lower_mark_eV": -5.0, "upper_mark_eV": -1.4}}, "shares_within_0.3_eV_of_the_valence_band_top_percent": {"O 2p": 92, "F 2p": 6, "the rest": 1}, "shares_within_0.3_eV_of_the_conduction_band_bottom_percent": {"Mo 4d": 60, "O 2p": 24, "F 2p": 10, "the rest": 6}, "shares_of_the_highest_filled_state_percent": {"O 2p": 90, "F 2p": 9, "the rest": 1}, "shares_of_the_lowest_empty_state_percent": {"Mo 4d": 63, "O 2p": 19, "F 2p": 11, "the rest": 7}}, "structure": {"cell": {"a": 5.471, "b": 6.308, "c": 12.942}, "sites": [["K", "4e", 0, 0.25, 0.6389], ["Mo", "4e", 0, 0.25, 0.1231], ["O", "8i", 0.2587, 0.25, 0.459], ["F", "4c", 0.25, 0.25, 0.25], ["F", "8h", 0, 0.0438, 0.8396]], "relaxed_in": "r²SCAN", "starting_structure": "a calculated one from the Open Quantum Materials Database"}, "ground_state": {"method": "r²SCAN", "program": "our DFT code", "energy_above_hull_meV_per_atom": 0, "magnetic_order": "none"}, "notes_on_the_results": {"notes": ["The highest energy at which K 3p holds most of the states is −10.77 eV, and the next band begins 5.35 eV above that."]}, "run_times": {"this_property": ["Our DFT code, r²SCAN single point with density of states (14 atoms, 5×5×5 k-mesh, 11×11×11 k-mesh for the density of states): 42 s on 16 vCPUs (Intel Xeon)."]}}